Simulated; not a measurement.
{"formula": "C18H19BrO2", "space_group": "P2_1", "property": "electric field gradients and quadrupole couplings", "method": {"name": "r²SCAN+rVV10", "program": "dft", "known_error": "In our tests on 74 crystals, 83 quadrupole couplings of various elements lay typically 10% from the measured ones, and within 25% four times in five, though small ones can be far off."}, "notes": ["The gradients are for atoms at rest. Vzz is the tensor's principal value of largest size. A coupling is the size of eQVzz/h, for the isotope's tabulated quadrupole moment Q (Stone, IAEA, INDC(NDS)-0833, 2021). A site's number counts its element's sites in the structure's order.", "Our tests had no ²H. Where water or a CH₃, NH₃ or NH₄ group turns, a measured coupling is an average, and can be far smaller.", "The remaining notes are on the crystal's structure and ground state.", "In a crystal of molecules, the gap in r²SCAN+rVV10 was typically 35 to 45% narrower than by G₀W₀ in our tests."], "caution": "Some of these results are doubtful; see the notes after them.", "structure": {"cell": {"a": 8.084, "b": 6.391, "c": 13.901, "beta": 94.44}, "sites": [["C", "2a", 0.0367, 0, 0.0505], ["C", "2a", 0.0448, 0.2867, 0.3727], ["C", "2a", 0.0758, 0.1637, 0.2041], ["C", "2a", 0.1026, 0.5749, 0.8047], ["C", "2a", 0.1336, 0.5168, 0.9118], ["C", "2a", 0.134, 0.3282, 0.4707], ["C", "2a", 0.1629, 0.0162, 0.1378], ["C", "2a", 0.1601, 0.1819, 0.3054], ["C", "2a", 0.1902, 0.8, 0.1844], ["C", "2a", 0.2247, 0.9768, 0.3471], ["C", "2a", 0.23, 0.1426, 0.5108], ["C", "2a", 0.2381, 0.8079, 0.2905], ["C", "2a", 0.274, 0.9763, 0.4517], ["C", "2a", 0.2774, 0.1415, 0.6096], ["C", "2a", 0.3679, 0.8125, 0.4959], ["C", "2a", 0.3668, 0.9751, 0.6516], ["C", "2a", 0.3607, 0.1156, 0.8092], ["C", "2a", 0.4117, 0.8087, 0.5937], ["H", "2a", -0.0022, 0.4336, 0.3406], ["H", "2a", 0.0635, 0.6872, 0.6192], ["H", "2a", 0.0459, 0.3777, 0.522], ["H", "2a", 0.0713, 0.319, 0.1709], ["H", "2a", 0.0755, 0.7082, 0.1709], ["H", "2a", 0.1086, 0.4371, 0.7586], ["H", "2a", 0.1929, 0.6879, 0.7821], ["H", "2a", 0.2017, 0.3711, 0.9265], ["H", "2a", 0.2011, 0.6394, 0.9532], ["H", "2a", 0.2205, 0.459, 0.4654], ["H", "2a", 0.2249, 0.1179, 0.8062], ["H", "2a", 0.2422, 0.2735, 0.6525], ["H", "2a", 0.2683, 0.2853, 0.3008], ["H", "2a", 0.2822, 0.7132, 0.1466], ["H", "2a", 0.2835, 0.6608, 0.3215], ["H", "2a", 0.4107, 0.6858, 0.4526], ["H", "2a", 0.4087, 0.072, 0.8817], ["H", "2a", 0.4071, 0.2706, 0.7911], ["H", "2a", 0.4806, 0.6786, 0.6268], ["O", "2a", 0.0668, 0.9835, 0.9671], ["O", "2a", 0.4164, 0.9593, 0.7467], ["Br", "2a", 0.3751, 0.1297, 0.1017]], "relaxed_in": "r²SCAN+rVV10", "starting_structure": "a measured one from the Crystallography Open Database"}, "values": {"sites": {"C1": {"Vzz_1e21_V_per_m2": 5.4, "asymmetry": 0.09}, "C2": {"Vzz_1e21_V_per_m2": -0.49, "asymmetry": 0.97}, "C3": {"Vzz_1e21_V_per_m2": 1.02, "asymmetry": 0.92}, "C4": {"Vzz_1e21_V_per_m2": -0.87, "asymmetry": 0.84}, "C5": {"Vzz_1e21_V_per_m2": 0.69, "asymmetry": 0.79}, "C6": {"Vzz_1e21_V_per_m2": 0.54, "asymmetry": 0.95}, "C7": {"Vzz_1e21_V_per_m2": 4.25, "asymmetry": 0.13}, "C8": {"Vzz_1e21_V_per_m2": 0.4, "asymmetry": 0.63}, "C9": {"Vzz_1e21_V_per_m2": 1.14, "asymmetry": 0.33}, "C10": {"Vzz_1e21_V_per_m2": 2.59, "asymmetry": 0.56}, "C11": {"Vzz_1e21_V_per_m2": 2.99, "asymmetry": 0.15}, "C12": {"Vzz_1e21_V_per_m2": 1.77, "asymmetry": 0.88}, "C13": {"Vzz_1e21_V_per_m2": 1.78, "asymmetry": 0.48}, "C14": {"Vzz_1e21_V_per_m2": 1.5, "asymmetry": 0.28}, "C15": {"Vzz_1e21_V_per_m2": 3.07, "asymmetry": 0.08}, "C16": {"Vzz_1e21_V_per_m2": -3.62, "asymmetry": 0.1}, "C17": {"Vzz_1e21_V_per_m2": 4.34, "asymmetry": 0.13}, "C18": {"Vzz_1e21_V_per_m2": 2.09, "asymmetry": 0.31}, "H1": {"Vzz_1e21_V_per_m2": 2.74, "asymmetry": 0.02, "isotope": "2H", "quadrupole_coupling_size_MHz": 0.189, "highest_NQR_line_MHz": 0.143}, "H2": {"Vzz_1e21_V_per_m2": 2.72, "asymmetry": 0.02, "isotope": "2H", "quadrupole_coupling_size_MHz": 0.188, "highest_NQR_line_MHz": 0.142}, "H3": {"Vzz_1e21_V_per_m2": 2.74, "asymmetry": 0.03, "isotope": "2H", "quadrupole_coupling_size_MHz": 0.189, "highest_NQR_line_MHz": 0.143}, "H4": {"Vzz_1e21_V_per_m2": 2.62, "asymmetry": 0.02, "isotope": "2H", "quadrupole_coupling_size_MHz": 0.181, "highest_NQR_line_MHz": 0.137}, "H5": {"Vzz_1e21_V_per_m2": 2.61, "asymmetry": 0.06, "isotope": "2H", "quadrupole_coupling_size_MHz": 0.18, "highest_NQR_line_MHz": 0.138}, "H6": {"Vzz_1e21_V_per_m2": 2.77, "asymmetry": 0.01, "isotope": "2H", "quadrupole_coupling_size_MHz": 0.191, "highest_NQR_line_MHz": 0.144}, "H7": {"Vzz_1e21_V_per_m2": 2.75, "asymmetry": 0.01, "isotope": "2H", "quadrupole_coupling_size_MHz": 0.19, "highest_NQR_line_MHz": 0.143}, "H8": {"Vzz_1e21_V_per_m2": 2.74, "asymmetry": 0.03, "isotope": "2H", "quadrupole_coupling_size_MHz": 0.189, "highest_NQR_line_MHz": 0.144}, "H9": {"Vzz_1e21_V_per_m2": 2.75, "asymmetry": 0.04, "isotope": "2H", "quadrupole_coupling_size_MHz": 0.19, "highest_NQR_line_MHz": 0.144}, "H10": {"Vzz_1e21_V_per_m2": 2.72, "asymmetry": 0.03, "isotope": "2H", "quadrupole_coupling_size_MHz": 0.188, "highest_NQR_line_MHz": 0.142}, "H11": {"Vzz_1e21_V_per_m2": 2.69, "asymmetry": 0.09, "isotope": "2H", "quadrupole_coupling_size_MHz": 0.186, "highest_NQR_line_MHz": 0.144}, "H12": {"Vzz_1e21_V_per_m2": 2.93, "asymmetry": 0.1, "isotope": "2H", "quadrupole_coupling_size_MHz": 0.202, "highest_NQR_line_MHz": 0.157}, "H13": {"Vzz_1e21_V_per_m2": 2.59, "asymmetry": 0.02, "isotope": "2H", "quadrupole_coupling_size_MHz": 0.179, "highest_NQR_line_MHz": 0.135}, "H14": {"Vzz_1e21_V_per_m2": 2.72, "asymmetry": 0.04, "isotope": "2H", "quadrupole_coupling_size_MHz": 0.188, "highest_NQR_line_MHz": 0.143}, "H15": {"Vzz_1e21_V_per_m2": 2.88, "asymmetry": 0.08, "isotope": "2H", "quadrupole_coupling_size_MHz": 0.199, "highest_NQR_line_MHz": 0.153}, "H16": {"Vzz_1e21_V_per_m2": 2.88, "asymmetry": 0.06, "isotope": "2H", "quadrupole_coupling_size_MHz": 0.199, "highest_NQR_line_MHz": 0.152}, "H17": {"Vzz_1e21_V_per_m2": 2.75, "asymmetry": 0.09, "isotope": "2H", "quadrupole_coupling_size_MHz": 0.19, "highest_NQR_line_MHz": 0.147}, "H18": {"Vzz_1e21_V_per_m2": 2.64, "asymmetry": 0.08, "isotope": "2H", "quadrupole_coupling_size_MHz": 0.182, "highest_NQR_line_MHz": 0.14}, "H19": {"Vzz_1e21_V_per_m2": 2.89, "asymmetry": 0.06, "isotope": "2H", "quadrupole_coupling_size_MHz": 0.199, "highest_NQR_line_MHz": 0.153}, "O1": {"Vzz_1e21_V_per_m2": -17.2, "asymmetry": 0.33, "isotope": "17O", "quadrupole_coupling_size_MHz": 10.6, "highest_NQR_line_MHz": 3.12}, "O2": {"Vzz_1e21_V_per_m2": 17.3, "asymmetry": 0.67, "isotope": "17O", "quadrupole_coupling_size_MHz": 10.7, "highest_NQR_line_MHz": 2.99}, "Br": {"Vzz_1e21_V_per_m2": 72.5, "asymmetry": 0.03, "Vzz_axis": "towards a neighbouring C", "isotope": "79Br", "quadrupole_coupling_size_MHz": 541, "highest_NQR_line_MHz": 271}}}, "ground_state": {"method": "r²SCAN+rVV10", "program": "dft", "energy_above_hull_meV_per_atom": 169, "magnetic_order": "none"}, "notes_on_the_results": {"notes": ["Among the atoms of Br, Vzz lies along 2 different directions.", "By Löwdin's projections, Br's p orbital along the axis of Vzz holds 1.24 electrons, and the two across it 1.96 each on average. These counts move charge from anions to cations, so they compare only between sites with like neighbours, and to about 0.03 electron. In our tests such counts followed large changes of a gradient, but not always those of about 10%.", "Where the asymmetry is near 1, Vzz's sign and axis say little."]}, "run_times": {"this_property": ["r²SCAN+rVV10 single point with electric field gradients (80 atoms, 60 k-points): 32 s on 16 vCPUs (AMD EPYC).", "r²SCAN+rVV10 single point (80 atoms, 60 k-points): 61 s on 16 vCPUs (AMD EPYC).", "Together these used 25 vCPU-minutes."]}}